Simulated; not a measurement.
{"formula": "BaCo3O6", "space_group": "C2/m", "property": "refractive index and optical absorption", "method": {"name": "r²SCAN+U by independent particles, moved to HSE06's gap, without excitons, local fields, phonons or spin–orbit coupling", "program": "dft", "known_error": "We have no test on magnets, and in our tests on 54 other crystals with direct gaps over 1.2 eV, it missed the refractive index measured below the gap by 3% on average."}, "notes": ["In a magnet one shift for all transitions is crude, and those within an ion's own shell, which colour many such crystals, are missing.", "The onsets share the error of HSE06's gap. In our tests on 44 magnetic insulators of 3d metals, HSE06 missed the measured gap, mostly an edge of absorption, by 0.7 eV on average, and was usually too wide.", "The remaining notes are on the crystal's structure and ground state.", "In our tests on oxides, the gap in r²SCAN with a U missed measured ones by 0.5 eV on average, and was about as often too wide as too narrow.", "r²SCAN+U can choose the wrong magnetic order, or give one to a crystal that really has none."], "structure": {"cell": {"a": 4.897, "b": 8.451, "c": 6.326, "beta": 103.55}, "sites": [["Ba", "2a", 0, 0, 0], ["Co", "2d", 0, 0.5, 0.5], ["Co", "4h", 0, 0.1674, 0.5], ["O", "4i", 0.2199, 0, 0.6576], ["O", "8j", 0.2128, 0.3347, 0.6595]], "relaxed_in": "r²SCAN+U (U = 2.3 eV on Co)", "starting_structure": "a guess, made by putting other elements into another crystal's structure, and relaxing or resizing it with learned potentials"}, "values": {"refractive_index_at_long_wavelengths": 2.29, "electronic_permittivity": 5.25, "refractive_index_at_589_nm": 2.47, "refractive_index_at_589_nm_by_polarisation": {"perpendicular to the ab plane": 2.22, "along b": 2.57, "along a": 2.6}, "birefringence_at_long_wavelengths": 0.285, "birefringence_at_589_nm": 0.385, "abbe_number": 7.0, "onset_of_direct_absorption_at_1_per_μm_eV": 2.76, "onset_above_band_gap_eV": 0.05, "onset_of_direct_absorption_at_10_per_μm_eV": 2.96, "direct_absorption_at_589_nm_per_μm": 0, "efficiency_of_an_ideal_solar_cell_0.5_μm_thick_by_direct_absorption_percent": 7.5}, "ground_state": {"method": "r²SCAN+U", "program": "dft", "energy_above_hull_meV_per_atom": 0, "magnetic_order": "antiferromagnetic"}, "notes_on_the_results": {"notes": ["Every transition is moved up by 1.06 eV, which makes the least direct gap 2.76 eV, as in HSE06. The band gap in HSE06 is 2.71 eV, and without phonons nothing is absorbed between the two.", "The transition across r²SCAN+U's least direct gap is weak: its Kane energy 2|p|²/m is 0.05 eV, as a mean over polarisations. The first transition at that point whose mean Kane energy is 1 eV or more lies 2.27 eV higher.", "Some polarisation reaches 1 per μm at 2.76 eV, and at 2.87 eV all of them do, a spread of 0.11 eV. The first polarisation lies along b and the last nearly perpendicular to the ab plane, 90° apart.", "Up to 10 eV, the mean ε₂, smoothed, has peaks of 4.3 at 3.3 eV, 5.2 at 4.2 eV, 6.8 at 5.1 eV and 4.5 at 7.5 eV.", "Sunlight (AM1.5G) offers 3.9 mA/cm² above the band gap of 2.71 eV, of which a film 500 nm thick on a mirror, with no reflection at its front, absorbs 3.4. With only the radiative loss of a perfect absorber with that gap, a film's efficiency would be 7.5%."]}, "run_times": {"this_property": ["HSE06 single point with band energies (20 atoms, 45 k-points, bands at 9 k-points, spin-polarised): 86 s on 16 vCPUs (AMD EPYC).", "r²SCAN+U single point with independent-particle optics, 2 runs (20 atoms, 144 k-points, spin-polarised): 57 s (1 k-point for the optics, 69 empty bands) and 19 min (97 empty bands) on 16 vCPUs (AMD EPYC).", "Together these used 5.7 vCPU-hours."]}}